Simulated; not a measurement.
{"formula": "Y2CBr2", "space_group": "R-3m", "property": "relaxed structure and formation energy", "method": {"name": "r²SCAN+rVV10", "program": "dft", "known_error": "On layered crystals in our tests, it missed measured formation enthalpies by 0.08 eV per atom and volumes by 1.9% on average. Its competing phases and elements may have used any of our builds. Put on one zero, their energies agreed within 0.13 meV per atom in nine of ten, but about one magnetic run in fifty ended in another state."}, "notes": ["A learned potential took the relaxation's first steps, and DFT finished it. No distortion of lower symmetry was looked for, except any that an order of spins or orbitals brings, so the crystal may be unstable against one.", "The hull is built from a list of measured and predicted phases of these elements, in the same method. Most of those were relaxed by a learned potential and then loosely by DFT, which in a few left the potential's cell as it was.", "In our tests the cohesive energies of 22 transition metals missed by 0.4 eV per atom on average, and a compound carries its elements' errors in proportion.", "The formation energy is relative to hcp Y (ferromagnetic in r²SCAN+rVV10, unlike the real metal; the moments lower that metal by about 40 meV per Y atom), graphite and solid Br₂.", "The gap in r²SCAN+rVV10 is typically 20 to 30% too narrow, by our tests."], "caution": "Some of these results are doubtful; see the notes after them.", "structure": {"cell": {"a": 3.75, "c": 29.093}, "sites": [["Y", "6c", 0, 0, 0.3791], ["C", "3a", 0, 0, 0], ["Br", "6c", 0, 0, 0.2216]], "relaxed_in": "r²SCAN+rVV10", "before_relaxation": {"source": "a calculated one from the Materials Cloud three-dimensional crystals database, as copied in the data set Massive Atomic Diversity", "space_group": "R-3m", "cell": {"a": 3.716, "c": 29.785}, "sites": [["Y", "6c", 0, 0, 0.3778], ["C", "3a", 0, 0, 0], ["Br", "6c", 0, 0, 0.2248]]}}, "values": {"formation_energy_eV_per_atom": -1.557, "energy_above_hull_meV_per_atom": 0, "cohesive_energy_eV_per_atom": 5.43, "band_gap_eV": 1.14, "gap_is_direct": false, "least_direct_gap_eV": 1.19, "density_g_per_cm3": 4.92, "volume_Å3_per_atom": 23.62, "magnetic_order": "none", "dimensions_of_bonding": 2, "is_polar": false, "nearest_neighbours_Å": {"Y–C": 2.54, "Y–Br": 2.89}, "neighbours": {"Y": "3 C at 2.54 Å, 3 Br at 2.89 Å and 3 Y at 3.43 Å [YC₃Br₃ octahedron, angles 81 to 95°]", "C": "6 Y at 2.54 Å", "Br": "3 Y at 2.89 Å"}, "lowest_mixture_of_other_formulas": [{"formula": "Y4C2Br3", "space_group": "Pnma", "share_of_atoms": 0.654, "formation_energy_eV_per_atom": -1.408, "structure_is_by_analogy": true}, {"formula": "Y5C2Br9", "space_group": "P2_1/c", "share_of_atoms": 0.291, "formation_energy_eV_per_atom": -1.829, "structure_is_by_analogy": true}, {"formula": "YCBr", "space_group": "C2/m", "share_of_atoms": 0.054, "formation_energy_eV_per_atom": -1.306, "structure_is_from": "the Materials Project"}], "energy_above_that_mixture_meV_per_atom": -32}, "notes_on_the_results": {"notes": ["Through its 3 C and 3 Br, Y shares edges with 9 Y, and corners with 3 Y (Y–C–Y 180°).", "The strongest bonds, judged by their lengths, form layers, and the shortest contact between those is Br–Br at 3.86 Å.", "Another structure of this formula, one built by analogy with a form of Y₂CI₂, in space group P-3m1, lies 1 meV per atom above the crystal, which counts as a tie, and has nearly the same volume.", "No moments survive from a start with parallel spins.", "The band gap is indirect, from Γ to the zone-boundary point k = (0.5, 0, 0.5). The least direct gap lies at the zone-boundary point k = (0.5, 0, 0.5). Here k is in the reciprocal axes of the conventional cell."]}, "run_times": {"relaxation_and_ground_state": ["r²SCAN+rVV10 single point (5 atoms, 100 k-points, spin-polarised): 5 s on 4 vCPUs (AMD EPYC).", "r²SCAN+rVV10 relaxation (5 atoms, 100 k-points, 7 steps): 7 s on 4 vCPUs (AMD EPYC).", "r²SCAN+rVV10 relaxation (5 atoms, 432 k-points, 2 steps): 5 s on 16 vCPUs (AMD EPYC).", "r²SCAN+rVV10 single point with band energies, 2 runs (5 atoms, 100 k-points): 6 s (bands at 35 k-points) and 7 s (bands at 81 k-points) on 4 vCPUs (AMD EPYC).", "Together these used 3.0 vCPU-minutes."]}}